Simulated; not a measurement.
{"material": "amorphous Si₀.₈Mg₀.₂O₁.₈ on SiGe", "family": "amorphous insulators on silicon, germanium and other cubic channels", "design": {"channel": "SiGe", "host": "Si", "guest": "Mg", "share": 0.2, "nitrogen": 0}, "what": "one periodic stack of amorphous Si₀.₈Mg₀.₂O₁.₈ and SiGe(001), with two interfaces", "formula": "Mg10Ge44O106Si84", "method": "A stack is periodic, with two abrupt interfaces on SiGe(001), and has no native oxide, interlayer, hydrogen or fixed charge. The insulator has just enough extra anions to take the electrons of the faces' cut bonds. The channel is an unstrained, ordered cell of eight atoms, and not a random alloy. The insulator was melted and quenched between the faces by the learned potential PET-MAD, with every mass set to 25 u, under restraints that keep the channel whole, its back bonds free of anions, the anions apart and the film unpolarised. Then r²SCAN relaxed it for up to about eight steps at one k-point, with the channel's inner planes held, and lined up the two sides by the potentials at their atoms. The insulator's edges are medians over 6 cells of the glass alone, which PET-MAD quenched and r²SCAN relaxed. They are from PBE0 with 1/ε∞ of exact exchange, in one snapshot of PET-MAD's zero-point and 300 K vibrations. The channel's edges are HSE06's at r²SCAN's lattice, with the valence edge raised as spin–orbit coupling raises r²SCAN's. The code is our DFT code, but for the channel's lattice and spin–orbit shift and the glass's ε∞, which are VASP's.", "check_against_measurements": {"summary": "This method failed its check, against internal photoemission from one group on 12 channels and photoemission from seven groups on silicon. Between channels, a change in the insulator's conduction edge over the channel's valence edge was 0.68 eV off (root mean square), where 0.5 was allowed and predicting no change gives 0.70. A change of insulator was 0.69 eV off for electrons, against 0.64, and 0.87 for holes, against 0.92. Without silica, both were about twice as far off as predicting no change. Against internal photoemission, the conduction edges of insulators other than silica lay 0.5 eV too low on silicon, on average, and 0.5 eV too high on germanium. Barriers for holes were 0.7 eV too high on average, and Al₂O₃'s and HfO₂'s on silicon 0.9 to 2.3 eV too high. Nine of the alloy channels weren't compared, SiGe among them. The channel's gap, which the barrier for electrons subtracts, is unchecked, as are the density, the permittivity and the bonds.", "properties": {}}, "caveats": ["The potential feels no long-range field, and it sets where the ions near the interface end up, and so the interface's dipole. Melting eight pairs again in r²SCAN moved their mean barriers by up to 0.7 eV, and the standard errors leave that out.", "A stack has a gap if r²SCAN gives it over 0.3 eV at its one k-point. The others are averaged in, and the mean is unsound if they are the majority.", "By our own rule, a cell is partly crystallised if its cations' strongest Bragg peak is over half a perfect crystal's. Glassy ones have 0.15 to 0.4 of it, and some lie between.", "The hybrid's gaps of these glasses can miss those of real films by about 2 eV either way. Silica's is 9.9 eV against a measured 8.9 (Afanas'ev and Stesmans, 2000)."], "this_stack": {"electron_barrier_ev": 2.98, "hole_barrier_ev": 4.846, "r2scan_gap_at_one_k_point_ev": 1.146}, "mean_of_all_stacks": {"electron_barrier_ev": 2.839, "hole_barrier_ev": 4.987, "percent_with_a_gap": 90.0}, "partly_crystallised": false, "strongest_bragg_peak_of_the_cations": 0.17, "mean_atom_of_the_channel_faces": {"bonds_to_insulator_anions": 2.062, "bonds_to_insulator_cations": 0.0, "bonds_along_the_face": 0.0, "share_with_under_four_bonds": 0.0}, "largest_force_left_ev_angstrom": 0.127, "quench_ps": 13.8, "structure_from_learned_potential": {"lattice_angstrom": [[11.106, 0.0, 0.0], [0.0, 11.106, 0.0], [0.0, 0.0, 32.36]], "sites_fractional": [["Si", 0.988, 0.9572, 0.4336], ["Ge", 0.2681, 0.2603, 0.4299], ["Si", 0.9632, 0.4856, 0.4284], ["Ge", 0.2841, 0.7719, 0.4259], ["Si", 0.4769, 0.9891, 0.4317], ["Ge", 0.7704, 0.268, 0.4248], ["Si", 0.4838, 0.4685, 0.4326], ["Ge", 0.7628, 0.7545, 0.4273], ["Si", 0.1187, 0.3794, 0.3913], ["Ge", 0.3781, 0.1223, 0.3854], ["Si", 0.1271, 0.8716, 0.3867], ["Ge", 0.3943, 0.6194, 0.3879], ["Si", 0.6176, 0.3716, 0.3853], ["Ge", 0.8936, 0.1173, 0.3908], ["Si", 0.6168, 0.879, 0.39], ["Ge", 0.8715, 0.6176, 0.3812], ["Si", 0.007, 0.2498, 0.3457], ["Ge", 0.245, 0.001, 0.3435], ["Si", 0.0039, 0.7481, 0.3433], ["Ge", 0.2472, 0.5033, 0.3463], ["Si", 0.5017, 0.246, 0.3427], ["Ge", 0.7498, 0.0021, 0.3466], ["Si", 0.5071, 0.7508, 0.3442], ["Ge", 0.739, 0.4958, 0.3415], ["Si", 0.1223, 0.125, 0.3003], ["Ge", 0.3778, 0.375, 0.3003], ["Si", 0.1223, 0.625, 0.3003], ["Ge", 0.3778, 0.875, 0.3003], ["Si", 0.6223, 0.125, 0.3003], ["Ge", 0.8778, 0.375, 0.3003], ["Si", 0.6223, 0.625, 0.3003], ["Ge", 0.8778, 0.875, 0.3003], ["Si", 0.0027, 0.0, 0.2574], ["Ge", 0.2472, 0.25, 0.2574], ["Si", 0.0027, 0.5, 0.2574], ["Ge", 0.2472, 0.75, 0.2574], ["Si", 0.5027, 0.0, 0.2574], ["Ge", 0.7472, 0.25, 0.2574], ["Si", 0.5027, 0.5, 0.2574], ["Ge", 0.7472, 0.75, 0.2574], ["Si", 0.1223, 0.375, 0.2145], ["Ge", 0.3778, 0.125, 0.2145], ["Si", 0.1223, 0.875, 0.2145], ["Ge", 0.3778, 0.625, 0.2145], ["Si", 0.6223, 0.375, 0.2145], ["Ge", 0.8778, 0.125, 0.2145], ["Si", 0.6223, 0.875, 0.2145], ["Ge", 0.8778, 0.625, 0.2145], ["Si", 0.0027, 0.25, 0.1716], ["Ge", 0.2472, 0.0, 0.1716], ["Si", 0.0027, 0.75, 0.1716], ["Ge", 0.2472, 0.5, 0.1716], ["Si", 0.5027, 0.25, 0.1716], ["Ge", 0.7472, 0.0, 0.1716], ["Si", 0.5027, 0.75, 0.1716], ["Ge", 0.7472, 0.5, 0.1716], ["Si", 0.1223, 0.125, 0.1287], ["Ge", 0.3778, 0.375, 0.1287], ["Si", 0.1223, 0.625, 0.1287], ["Ge", 0.3778, 0.875, 0.1287], ["Si", 0.6223, 0.125, 0.1287], ["Ge", 0.8778, 0.375, 0.1287], ["Si", 0.6223, 0.625, 0.1287], ["Ge", 0.8778, 0.875, 0.1287], ["Si", 0.0061, 0.9965, 0.0847], ["Ge", 0.247, 0.2515, 0.0845], ["Si", 0.0053, 0.5039, 0.0841], ["Ge", 0.2464, 0.7537, 0.0831], ["Si", 0.5038, 0.0032, 0.0858], ["Ge", 0.748, 0.249, 0.0862], ["Si", 0.5035, 0.5031, 0.0887], ["Ge", 0.7527, 0.7466, 0.0856], ["Si", 0.1221, 0.3781, 0.0397], ["Ge", 0.3898, 0.1345, 0.042], ["Si", 0.1125, 0.8684, 0.0371], ["Ge", 0.3968, 0.6336, 0.045], ["Si", 0.6201, 0.3797, 0.0474], ["Ge", 0.8845, 0.1315, 0.0438], ["Si", 0.6286, 0.8785, 0.0458], ["Ge", 0.9011, 0.6468, 0.0402], ["Si", 0.0221, 0.2281, 0.9979], ["Ge", 0.2336, 0.0294, 0.0033], ["Si", 0.9566, 0.7907, 0.9762], ["Ge", 0.2868, 0.4876, 0.0058], ["Si", 0.4915, 0.2845, 0.9998], ["Ge", 0.767, 0.9894, 0.0025], ["Si", 0.5073, 0.77, 0.0001], ["Ge", 0.763, 0.4991, 0.0116], ["Si", 0.5295, 0.9512, 0.7445], ["O", 0.327, 0.4749, 0.5928], ["O", 0.3833, 0.7335, 0.5362], ["Si", 0.6599, 0.0965, 0.494], ["O", 0.5319, 0.0663, 0.4699], ["O", 0.0011, 0.946, 0.5655], ["O", 0.8254, 0.3008, 0.553], ["Si", 0.0977, 0.3709, 0.634], ["O", 0.4711, 0.4388, 0.7471], ["O", 0.568, 0.2372, 0.9603], ["O", 0.0819, 0.48, 0.6672], ["Si", 0.2943, 0.2256, 0.525], ["O", 0.2534, 0.3675, 0.7445], ["O", 0.809, 0.2184, 0.6837], ["O", 0.5754, 0.0885, 0.7442], ["Si", 0.6296, 0.9919, 0.9098], ["O", 0.7778, 0.152, 0.7556], ["Si", 0.074, 0.3985, 0.8891], ["Si", 0.3408, 0.4776, 0.726], ["O", 0.5799, 0.739, 0.5761], ["Si", 0.1427, 0.7778, 0.8997], ["Si", 0.6187, 0.2583, 0.9134], ["O", 0.5152, 0.5381, 0.8204], ["Si", 0.6002, 0.3122, 0.6502], ["Si", 0.7689, 0.5199, 0.6475], ["O", 0.2079, 0.4164, 0.9072], ["O", 0.3383, 0.3247, 0.8198], ["O", 0.9618, 0.4377, 0.9177], ["O", 0.597, 0.7338, 0.9623], ["O", 0.3551, 0.8625, 0.6048], ["O", 0.9603, 0.7541, 0.5202], ["O", 0.1533, 0.9679, 0.6451], ["O", 0.3522, 0.1657, 0.8779], ["Si", 0.7097, 0.7379, 0.7686], ["O", 0.9825, 0.3418, 0.7202], ["O", 0.4161, 0.9356, 0.7747], ["O", 0.0065, 0.0933, 0.7035], ["O", 0.704, 0.6646, 0.8928], ["Si", 0.8836, 0.9563, 0.5965], ["O", 0.2638, 0.5799, 0.9616], ["O", 0.9093, 0.9237, 0.988], ["Si", 0.9847, 0.4847, 0.7043], ["Si", 0.0362, 0.8758, 0.5228], ["O", 0.9617, 0.9695, 0.8018], ["O", 0.0448, 0.4258, 0.8402], ["O", 0.0783, 0.2481, 0.8792], ["O", 0.4888, 0.9539, 0.9131], ["Si", 0.8714, 0.3465, 0.9429], ["Si", 0.3495, 0.3937, 0.6346], ["O", 0.6482, 0.4562, 0.5604], ["O", 0.4785, 0.9323, 0.6963], ["O", 0.6936, 0.9935, 0.9543], ["Si", 0.3672, 0.9101, 0.9342], ["O", 0.237, 0.9644, 0.7208], ["Si", 0.6579, 0.7651, 0.8599], ["O", 0.3801, 0.8884, 0.4472], ["O", 0.6777, 0.2421, 0.6156], ["O", 0.2503, 0.1864, 0.4782], ["Si", 0.9829, 0.7438, 0.7401], ["O", 0.4677, 0.313, 0.629], ["O", 0.0056, 0.262, 0.6433], ["Si", 0.7453, 0.1972, 0.5748], ["Si", 0.0746, 0.8924, 0.8129], ["O", 0.034, 0.9609, 0.4822], ["O", 0.6409, 0.1465, 0.5427], ["O", 0.5945, 0.2498, 0.6963], ["Si", 0.8879, 0.6407, 0.5007], ["O", 0.2265, 0.7066, 0.4719], ["Si", 0.4507, 0.8229, 0.5693], ["Mg", 0.9367, 0.1115, 0.7727], ["Mg", 0.6726, 0.8498, 0.5273], ["O", 0.1444, 0.1556, 0.9827], ["O", 0.8262, 0.0833, 0.5866], ["O", 0.6456, 0.4493, 0.6569], ["O", 0.763, 0.7059, 0.4825], ["O", 0.2907, 0.6048, 0.7361], ["O", 0.7317, 0.7434, 0.8178], ["O", 0.6919, 0.0306, 0.6813], ["O", 0.1551, 0.6332, 0.8931], ["O", 0.8711, 0.3818, 0.4438], ["O", 0.5148, 0.9345, 0.5463], ["Si", 0.7014, 0.1471, 0.7125], ["O", 0.8411, 0.728, 0.9535], ["Si", 0.256, 0.2719, 0.7825], ["O", 0.3187, 0.1485, 0.766], ["O", 0.3842, 0.3728, 0.9839], ["O", 0.7113, 0.2171, 0.4722], ["O", 0.8969, 0.2298, 0.8207], ["O", 0.0676, 0.7683, 0.7819], ["O", 0.7428, 0.657, 0.6335], ["Si", 0.0387, 0.9633, 0.6762], ["O", 0.8578, 0.3823, 0.9913], ["O", 0.9568, 0.2294, 0.9519], ["O", 0.023, 0.5997, 0.7339], ["Mg", 0.2018, 0.6493, 0.7817], ["O", 0.5429, 0.506, 0.4749], ["O", 0.8406, 0.748, 0.7466], ["O", 0.4347, 0.2595, 0.5317], ["O", 0.2825, 0.0233, 0.9483], ["O", 0.6445, 0.1276, 0.8921], ["O", 0.1173, 0.2339, 0.7951], ["O", 0.0883, 0.435, 0.5894], ["O", 0.9781, 0.5808, 0.4668], ["O", 0.4972, 0.0566, 0.6279], ["O", 0.1998, 0.9625, 0.803], ["Si", 0.573, 0.9788, 0.6591], ["O", 0.393, 0.5702, 0.891], ["O", 0.9246, 0.9466, 0.6436], ["Si", 0.9498, 0.2275, 0.688], ["Si", 0.5794, 0.4952, 0.7778], ["Si", 0.0257, 0.2793, 0.8312], ["Mg", 0.2221, 0.1686, 0.915], ["Si", 0.2476, 0.7152, 0.5208], ["O", 0.221, 0.3537, 0.5314], ["O", 0.6894, 0.8984, 0.8776], ["Si", 0.4285, 0.6319, 0.8457], ["O", 0.5368, 0.2021, 0.8175], ["O", 0.6435, 0.6125, 0.7564], ["O", 0.3728, 0.3772, 0.4421], ["O", 0.0221, 0.8424, 0.7055], ["O", 0.7838, 0.8486, 0.5839], ["Si", 0.789, 0.4419, 0.563], ["O", 0.8845, 0.8577, 0.4313], ["Si", 0.2076, 0.4653, 0.5626], ["O", 0.8418, 0.4606, 0.6099], ["O", 0.2302, 0.3098, 0.6381], ["O", 0.175, 0.8398, 0.5362], ["O", 0.7389, 0.9779, 0.4954], ["Mg", 0.5262, 0.4083, 0.5241], ["O", 0.3979, 0.8468, 0.9787], ["O", 0.6187, 0.8489, 0.6438], ["O", 0.7074, 0.5321, 0.9607], ["O", 0.0619, 0.7983, 0.9412], ["Mg", 0.4715, 0.1043, 0.5695], ["O", 0.515, 0.7488, 0.8544], ["O", 0.1902, 0.5945, 0.5405], ["Mg", 0.21, 0.969, 0.5856], ["O", 0.3625, 0.4678, 0.6766], ["Mg", 0.5146, 0.2528, 0.7586], ["O", 0.859, 0.5405, 0.5344], ["Si", 0.6829, 0.7677, 0.6109], ["Si", 0.265, 0.5533, 0.9129], ["Si", 0.7135, 0.6661, 0.942], ["O", 0.8521, 0.5209, 0.6883], ["Mg", 0.7186, 0.2336, 0.8079], ["O", 0.6618, 0.3789, 0.7811], ["Mg", 0.3155, 0.9297, 0.6681], ["O", 0.307, 0.6686, 0.8246], ["Si", 0.4378, 0.2482, 0.8505], ["O", 0.2775, 0.1127, 0.5573], ["O", 0.6308, 0.8521, 0.7539], ["Si", 0.287, 0.9999, 0.7648], ["O", 0.28, 0.8264, 0.9067], ["O", 0.5235, 0.3274, 0.8843], ["O", 0.7518, 0.321, 0.9163], ["O", 0.0822, 0.8413, 0.8602]]}, "structure_after_r2scan": {"lattice_angstrom": [[11.106, 0.0, 0.0], [0.0, 11.106, 0.0], [0.0, 0.0, 32.36]], "sites_fractional": [["Si", 0.9866, 0.9536, 0.4322], ["Ge", 0.2664, 0.2597, 0.4282], ["Si", 0.9589, 0.4818, 0.4268], ["Ge", 0.2818, 0.7708, 0.4246], ["Si", 0.4751, 0.9848, 0.4305], ["Ge", 0.7673, 0.2643, 0.4238], ["Si", 0.4821, 0.4654, 0.431], ["Ge", 0.7616, 0.7533, 0.4249], ["Si", 0.117, 0.3769, 0.3911], ["Ge", 0.3775, 0.1215, 0.3849], ["Si", 0.1271, 0.8707, 0.386], ["Ge", 0.3917, 0.6184, 0.3876], ["Si", 0.6164, 0.3678, 0.3849], ["Ge", 0.892, 0.1155, 0.3908], ["Si", 0.6157, 0.8765, 0.3891], ["Ge", 0.8704, 0.6161, 0.3799], ["Si", 0.0051, 0.2485, 0.3452], ["Ge", 0.2449, 0.9998, 0.3426], ["Si", 0.003, 0.748, 0.3426], ["Ge", 0.2459, 0.5011, 0.3458], ["Si", 0.5006, 0.2449, 0.3418], ["Ge", 0.7493, 0.0004, 0.346], ["Si", 0.505, 0.7489, 0.3435], ["Ge", 0.7369, 0.4928, 0.3408], ["Si", 0.1223, 0.125, 0.3003], ["Ge", 0.3778, 0.375, 0.3003], ["Si", 0.1223, 0.625, 0.3003], ["Ge", 0.3778, 0.875, 0.3003], ["Si", 0.6223, 0.125, 0.3003], ["Ge", 0.8778, 0.375, 0.3003], ["Si", 0.6223, 0.625, 0.3003], ["Ge", 0.8778, 0.875, 0.3003], ["Si", 0.0027, 0.0, 0.2574], ["Ge", 0.2472, 0.25, 0.2574], ["Si", 0.0027, 0.5, 0.2574], ["Ge", 0.2472, 0.75, 0.2574], ["Si", 0.5027, 0.0, 0.2574], ["Ge", 0.7472, 0.25, 0.2574], ["Si", 0.5027, 0.5, 0.2574], ["Ge", 0.7472, 0.75, 0.2574], ["Si", 0.1223, 0.375, 0.2145], ["Ge", 0.3778, 0.125, 0.2145], ["Si", 0.1223, 0.875, 0.2145], ["Ge", 0.3778, 0.625, 0.2145], ["Si", 0.6223, 0.375, 0.2145], ["Ge", 0.8778, 0.125, 0.2145], ["Si", 0.6223, 0.875, 0.2145], ["Ge", 0.8778, 0.625, 0.2145], ["Si", 0.0027, 0.25, 0.1716], ["Ge", 0.2472, 0.0, 0.1716], ["Si", 0.0027, 0.75, 0.1716], ["Ge", 0.2472, 0.5, 0.1716], ["Si", 0.5027, 0.25, 0.1716], ["Ge", 0.7472, 0.0, 0.1716], ["Si", 0.5027, 0.75, 0.1716], ["Ge", 0.7472, 0.5, 0.1716], ["Si", 0.1223, 0.125, 0.1287], ["Ge", 0.3778, 0.375, 0.1287], ["Si", 0.1223, 0.625, 0.1287], ["Ge", 0.3778, 0.875, 0.1287], ["Si", 0.6223, 0.125, 0.1287], ["Ge", 0.8778, 0.375, 0.1287], ["Si", 0.6223, 0.625, 0.1287], ["Ge", 0.8778, 0.875, 0.1287], ["Si", 0.0034, 0.9963, 0.0845], ["Ge", 0.2453, 0.2521, 0.0845], ["Si", 0.001, 0.506, 0.0841], ["Ge", 0.2442, 0.7556, 0.0831], ["Si", 0.501, 0.0045, 0.0864], ["Ge", 0.746, 0.2503, 0.0866], ["Si", 0.5007, 0.5041, 0.0889], ["Ge", 0.7512, 0.7467, 0.0859], ["Si", 0.1148, 0.3768, 0.0401], ["Ge", 0.3856, 0.1321, 0.0412], ["Si", 0.1077, 0.8669, 0.0358], ["Ge", 0.391, 0.6317, 0.0442], ["Si", 0.6124, 0.3759, 0.0477], ["Ge", 0.8773, 0.1286, 0.0438], ["Si", 0.6215, 0.8757, 0.0467], ["Ge", 0.8921, 0.643, 0.0384], ["Si", 0.0149, 0.226, 0.9988], ["Ge", 0.2262, 0.0285, 0.0042], ["Si", 0.9479, 0.7856, 0.9774], ["Ge", 0.2765, 0.4862, 0.0062], ["Si", 0.4819, 0.2844, 0.0002], ["Ge", 0.7582, 0.9855, 0.0039], ["Si", 0.502, 0.7684, 0.9999], ["Ge", 0.751, 0.4958, 0.0116], ["Si", 0.5205, 0.9534, 0.7414], ["O", 0.3167, 0.4749, 0.5918], ["O", 0.3754, 0.7239, 0.5357], ["Si", 0.6586, 0.0909, 0.4925], ["O", 0.5304, 0.0616, 0.4688], ["O", 0.9933, 0.9426, 0.5634], ["O", 0.821, 0.297, 0.5515], ["Si", 0.0904, 0.3677, 0.6319], ["O", 0.4647, 0.444, 0.7457], ["O", 0.5537, 0.2396, 0.9594], ["O", 0.0727, 0.4779, 0.6647], ["Si", 0.2894, 0.2173, 0.5227], ["O", 0.2478, 0.3698, 0.7429], ["O", 0.8032, 0.2153, 0.6819], ["O", 0.5628, 0.0917, 0.7405], ["Si", 0.6168, 0.9898, 0.9123], ["O", 0.7649, 0.153, 0.7537], ["Si", 0.0607, 0.3932, 0.8885], ["Si", 0.3345, 0.4797, 0.7241], ["O", 0.5735, 0.7321, 0.575], ["Si", 0.1309, 0.7749, 0.8997], ["Si", 0.6077, 0.2553, 0.913], ["O", 0.5043, 0.54, 0.82], ["Si", 0.5931, 0.3143, 0.6473], ["Si", 0.7624, 0.5199, 0.6451], ["O", 0.1942, 0.4126, 0.9067], ["O", 0.3355, 0.3215, 0.8167], ["O", 0.9497, 0.4325, 0.9174], ["O", 0.5921, 0.7368, 0.9618], ["O", 0.3501, 0.8558, 0.6038], ["O", 0.9516, 0.7504, 0.5187], ["O", 0.145, 0.9576, 0.6436], ["O", 0.3434, 0.1655, 0.8762], ["Si", 0.6995, 0.7428, 0.7686], ["O", 0.9768, 0.3378, 0.718], ["O", 0.4089, 0.9361, 0.7723], ["O", 0.998, 0.0878, 0.7009], ["O", 0.6951, 0.6585, 0.8923], ["Si", 0.8762, 0.9526, 0.5944], ["O", 0.2521, 0.5757, 0.9613], ["O", 0.895, 0.9191, 0.9862], ["Si", 0.9767, 0.481, 0.7022], ["Si", 0.0298, 0.8705, 0.5212], ["O", 0.9539, 0.9656, 0.8006], ["O", 0.0305, 0.4223, 0.8399], ["O", 0.0672, 0.2428, 0.8779], ["O", 0.4761, 0.9511, 0.9138], ["Si", 0.8616, 0.3411, 0.9432], ["Si", 0.3419, 0.3932, 0.633], ["O", 0.6409, 0.4481, 0.5583], ["O", 0.4691, 0.9325, 0.6931], ["O", 0.6748, 0.0012, 0.9576], ["Si", 0.3555, 0.9053, 0.9349], ["O", 0.2275, 0.9542, 0.7197], ["Si", 0.6468, 0.7639, 0.8617], ["O", 0.3778, 0.8858, 0.4467], ["O", 0.6726, 0.2426, 0.6138], ["O", 0.2459, 0.1815, 0.4758], ["Si", 0.9741, 0.7399, 0.7395], ["O", 0.46, 0.3132, 0.627], ["O", 0.9993, 0.2579, 0.6411], ["Si", 0.7399, 0.1942, 0.5734], ["Si", 0.067, 0.889, 0.8121], ["O", 0.0329, 0.957, 0.481], ["O", 0.6379, 0.1397, 0.5413], ["O", 0.5897, 0.2547, 0.6938], ["Si", 0.881, 0.6367, 0.4985], ["O", 0.2221, 0.7043, 0.4702], ["Si", 0.4441, 0.8148, 0.5678], ["Mg", 0.9208, 0.105, 0.7713], ["Mg", 0.6655, 0.8399, 0.5234], ["O", 0.1372, 0.1544, 0.9836], ["O", 0.822, 0.0823, 0.5867], ["O", 0.6369, 0.4522, 0.6536], ["O", 0.756, 0.7015, 0.4802], ["O", 0.2857, 0.6086, 0.7334], ["O", 0.7152, 0.7535, 0.818], ["O", 0.6819, 0.0312, 0.6789], ["O", 0.1427, 0.6304, 0.8926], ["O", 0.8642, 0.3813, 0.4427], ["O", 0.5071, 0.9247, 0.5436], ["Si", 0.6917, 0.1482, 0.7097], ["O", 0.8344, 0.7192, 0.9532], ["Si", 0.249, 0.2713, 0.7802], ["O", 0.3038, 0.1454, 0.763], ["O", 0.3729, 0.3708, 0.9846], ["O", 0.7102, 0.2124, 0.4717], ["O", 0.8889, 0.2249, 0.8183], ["O", 0.0607, 0.7652, 0.7808], ["O", 0.7397, 0.659, 0.6329], ["Si", 0.029, 0.9566, 0.6743], ["O", 0.847, 0.3804, 0.9909], ["O", 0.9498, 0.2264, 0.9526], ["O", 0.0133, 0.5962, 0.7321], ["Mg", 0.2008, 0.6557, 0.7794], ["O", 0.5425, 0.5011, 0.4734], ["O", 0.8332, 0.7457, 0.7486], ["O", 0.4305, 0.2494, 0.529], ["O", 0.2715, 0.0194, 0.9486], ["O", 0.6298, 0.1232, 0.8925], ["O", 0.1108, 0.2375, 0.7939], ["O", 0.0808, 0.4285, 0.587], ["O", 0.973, 0.5772, 0.4653], ["O", 0.4947, 0.057, 0.6236], ["O", 0.1922, 0.9589, 0.8017], ["Si", 0.5644, 0.9786, 0.6559], ["O", 0.379, 0.5646, 0.8902], ["O", 0.916, 0.9383, 0.6415], ["Si", 0.9438, 0.2232, 0.6859], ["Si", 0.5696, 0.4993, 0.7776], ["Si", 0.0168, 0.2763, 0.8297], ["Mg", 0.2142, 0.164, 0.9139], ["Si", 0.2404, 0.7084, 0.5192], ["O", 0.2184, 0.3458, 0.5305], ["O", 0.6808, 0.8931, 0.8822], ["Si", 0.4177, 0.6315, 0.8463], ["O", 0.531, 0.198, 0.8156], ["O", 0.634, 0.6169, 0.757], ["O", 0.3697, 0.3764, 0.4418], ["O", 0.0107, 0.8377, 0.7044], ["O", 0.776, 0.8463, 0.5814], ["Si", 0.7819, 0.4377, 0.5608], ["O", 0.8854, 0.8516, 0.4319], ["Si", 0.2008, 0.4592, 0.5605], ["O", 0.8349, 0.4606, 0.6075], ["O", 0.2234, 0.3085, 0.6373], ["O", 0.1671, 0.8311, 0.5356], ["O", 0.7362, 0.9714, 0.4942], ["Mg", 0.525, 0.3957, 0.5203], ["O", 0.3889, 0.8417, 0.9791], ["O", 0.6118, 0.8485, 0.6414], ["O", 0.6912, 0.5291, 0.9611], ["O", 0.0499, 0.7962, 0.9407], ["Mg", 0.4655, 0.095, 0.5653], ["O", 0.5035, 0.747, 0.8572], ["O", 0.1818, 0.586, 0.5372], ["Mg", 0.2046, 0.9625, 0.5842], ["O", 0.356, 0.4679, 0.6749], ["Mg", 0.5119, 0.2587, 0.7573], ["O", 0.85, 0.5378, 0.5324], ["Si", 0.6767, 0.7661, 0.6091], ["Si", 0.2512, 0.5493, 0.9126], ["Si", 0.7056, 0.6618, 0.9418], ["O", 0.8437, 0.5155, 0.6864], ["Mg", 0.7113, 0.2357, 0.8067], ["O", 0.6507, 0.3815, 0.7811], ["Mg", 0.3044, 0.9137, 0.6674], ["O", 0.2985, 0.671, 0.8242], ["Si", 0.4319, 0.2447, 0.8486], ["O", 0.2714, 0.1039, 0.5546], ["O", 0.6246, 0.8561, 0.7508], ["Si", 0.2776, 0.997, 0.7631], ["O", 0.2689, 0.8216, 0.9072], ["O", 0.5173, 0.3249, 0.8821], ["O", 0.7426, 0.3136, 0.9165], ["O", 0.0743, 0.84, 0.8595]]}, "definitions": "The barrier for holes is the channel's valence edge less the insulator's, and that for electrons is the insulator's conduction edge less the channel's. By our own rule, the glass's valence edge passes over one filled level for every 20 anions, which in oxides usually puts it 0.2 to 0.7 eV under the highest, and with nitrogen can put it further. Its conduction edge passes over up to as many empty levels that are spread over fewer than ten atoms.", "run_times": ["r²SCAN and HSE06 on the channel's crystal in our DFT code (8 atoms): 40 s on 16 vCPUs (AMD EPYC).", "melt, quench and vibrations of the glass with PET-MAD, 6 runs (112 atoms): 4,597 to 8,632 s each on 4 vCPUs (AMD EPYC).", "r²SCAN relaxation of the glass in our DFT code, 6 runs (112 atoms): 106 to 1,488 s each on 16 vCPUs (AMD EPYC, Intel Xeon).", "levels of the glass in our DFT code, once with HSE06 and twice with dielectric-dependent PBE0, 6 runs (112 atoms): 199 to 477 s each on 16 vCPUs (AMD EPYC, Intel Xeon).", "melt and quench of the insulator on the channel with PET-MAD, 10 runs (244 atoms): 1,240 to 1,732 s each on 16 vCPUs (AMD EPYC).", "r²SCAN relaxation of the stack in our DFT code, 10 runs (244 atoms): 248 to 652 s each on 16 vCPUs (AMD EPYC, Intel Xeon)."]}